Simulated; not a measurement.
{"material": "amorphous SiO₂/largely crystalline HfO₂ with an oxide layer of 75% Ta and 25% Gd", "family": "dipole layers between amorphous silica and largely crystalline hafnia", "design": {"dopant": "Gd", "codopant": "Ta", "share": 75}, "added_cations_1e14_per_cm2": {"Gd": 1.81, "Ta": 5.44}, "method": "Learned potentials made this structure. NEP89 quenched the two films, and PET-MAD relaxed them, and then, with every mass set to 25 u, melted the middle of the stack at 5000 K, held it at 3200 K for 4.5 ps, cooled it to 1400 K in 9 ps and then to 100 K, and relaxed it. r²SCAN in VASP at 420 eV (PAW, Γ point, dipole correction) then relaxed it for up to 12 steps, towards 0.12 eV/Å. Atoms tagged 0 stayed where the potentials put them, and those tagged 2 moved as one body. A threshold shift is the vacuum step of a blank, which is the same stack with a layer of HfO₂, less this stack's. The learned potential is poor for open 4f shells, so it melted Y in place of Gd, and only the DFT relaxation tells the two apart. There Gd is trivalent, with its 4f electrons held in the core, so their levels are left out of the gap. Our DFT code has no PAW file of Eu, Gd or Yb with 4f in the core, so VASP calculated these cells. The undoped ones are our DFT code's.", "check_against_measurements": "This method missed its check: for six elements, differences between mean shifts were 0.32 V off, where 0.25 was allowed and predicting no change gives 0.44. That supports a large change's direction, and not its size. The other quantities are unchecked. Measured with Gd alone, in other stacks: about −0.35 V from a cap of unknown dose, though +0.11 V without the gate's silicon overlayer (Caraveo-Frescas et al., Applied Physics Letters, 2012).", "limits": "There is no silicon channel, gate metal or fixed charge, and the layer was put at the interface by hand. The potentials have no explicit long-range electrostatics. PET-MAD's energies favour large dipoles more than r²SCAN's do, so it probably exaggerates differences between layers. The slab's free faces can set its gap. The melt's height is fixed by an assumed volume for each oxide, which the added thickness mostly repeats.", "note": "This is one small glass. Its step scatters from glass to glass by 0.6 to 1.2 V, depending on the layer, so only the mean of many is a prediction. A state's shares are of its weight inside VASP's PAW spheres, and another division would give other shares.", "zero_of_the_shifts": "The blank only adds HfO₂ to HfO₂, which should shift nothing, yet its vacuum step lies 0.26 ± 0.05 V from that of the stack with no layer, for an unknown cause. So the zero of these shifts is unsure by about that much, and those from the blank were mostly more negative than the measured ones. This layer's mean shift is negative from the blank and positive from the stack with no layer, so the calculation doesn't show which way it moves a threshold.", "threshold_shift_of_all_cells_V": {"mean": -0.2, "standard_error": 0.069, "cells": 125, "mean_from_the_stack_with_no_layer": 0.067}, "r2SCAN": {"vacuum_step_hafnia_less_silica_eV": -1.218, "slab_gap_eV": 4.157, "highest_filled_state_shares": {"O": 0.95, "Si": 0.0, "Hf": 0.03, "Ta": 0.02, "Gd": 0.0}, "lowest_empty_state_shares": {"O": 0.12, "Si": 0.01, "Hf": 0.19, "Ta": 0.67, "Gd": 0.01}, "threshold_shift_V": -0.427, "largest_force_left_eV_per_angstrom": 0.168, "dopants": {"Gd": {"effective_coordination_number": 5.23, "oxygen_bond_angstrom": 2.287, "share_of_its_oxygens_on_Si": 0.5, "share_of_its_oxygens_on_Hf": 0.67}, "Ta": {"effective_coordination_number": 4.75, "oxygen_bond_angstrom": 1.932, "share_of_its_oxygens_on_Si": 0.24, "share_of_its_oxygens_on_Hf": 0.72}}, "Si_O_Si_bridges": 42, "oxygens_on_one_Si": 12, "O_O_bonds": 0}, "structure_from_the_learned_potentials": {"cell_angstrom": [10.5, 10.5, 29.0], "elements": "O Si Si O O Si Si O O Si O O Si O O O O O Si O O O O O O O O O Si O O Si O O O Si Si O O O Si O O O Si O O Si O O Si Si Si O Si O O O O Si O O Si Si Si O Si Si O O O O O O Hf O Hf Hf O O O O Hf Hf O Hf O O O O O O Hf Hf O O Hf Hf O O Hf O O Hf Hf O O O O Hf Hf O O Hf O O Hf O O O O O Hf O O Hf O Hf O Hf O O O O Hf O O O Hf O O O O Hf O O Ta O O Ta O Gd O O O O O O O O Ta O Ta Ta Gd Ta O O O O", "tags": "01110100000101101000111101010101000000001111011110100011100101011101100111221122212122111222121122112212222111121121112212121211122222121122112111111111111111111111111111", "positions_angstrom": [[0.079, 10.281, 7.417], [5.656, 3.475, 16.423], [7.214, 5.391, 10.839], [1.02, 3.391, 9.544], [1.404, 2.57, 7.213], [6.966, 3.075, 8.895], [5.028, 10.358, 6.781], [2.867, 2.865, 5.103], [10.083, 4.404, 7.437], [9.795, 4.608, 5.825], [2.537, 8.238, 8.185], [0.743, 10.046, 12.211], [1.362, 2.436, 5.592], [4.596, 0.059, 14.435], [4.742, 0.036, 10.951], [9.0, 10.304, 5.258], [7.974, 6.701, 10.16], [5.268, 10.115, 8.361], [1.043, 3.939, 8.013], [8.203, 4.44, 5.474], [8.636, 9.094, 8.839], [8.204, 4.44, 11.724], [6.906, 7.347, 20.147], [0.766, 8.783, 9.875], [4.459, 1.349, 6.478], [3.277, 1.714, 9.725], [0.972, 0.906, 5.201], [6.034, 5.941, 11.842], [0.024, 10.211, 5.78], [1.563, 6.354, 9.895], [4.045, 9.175, 6.248], [4.755, 0.829, 9.546], [6.815, 3.069, 7.257], [0.403, 8.743, 5.258], [2.076, 5.134, 7.618], [9.358, 0.05, 8.469], [3.682, 5.298, 7.84], [0.218, 3.483, 5.065], [10.279, 6.094, 5.376], [7.656, 1.917, 5.138], [4.872, 6.816, 12.572], [9.129, 8.774, 11.354], [6.71, 0.014, 12.728], [5.844, 1.996, 9.415], [0.621, 7.326, 5.999], [4.017, 5.574, 9.372], [6.289, 4.676, 15.429], [5.82, 9.602, 11.733], [5.168, 8.396, 12.558], [2.228, 7.192, 5.788], [10.424, 9.636, 10.92], [4.264, 2.882, 5.949], [7.805, 0.562, 6.003], [8.265, 0.832, 7.548], [0.951, 9.634, 13.799], [8.413, 2.675, 9.439], [6.624, 4.529, 9.581], [6.435, 10.212, 5.999], [4.238, 3.925, 7.207], [2.932, 5.708, 10.562], [4.31, 6.599, 7.087], [3.487, 6.644, 11.726], [3.308, 7.849, 6.797], [2.274, 2.746, 10.519], [1.218, 7.624, 8.876], [9.935, 0.49, 9.997], [7.058, 3.302, 5.686], [8.087, 8.316, 10.176], [2.871, 4.161, 11.071], [5.545, 3.432, 5.07], [0.199, 7.421, 7.583], [2.063, 8.498, 14.047], [9.72, 0.417, 20.364], [3.276, 2.336, 13.495], [4.239, 3.835, 22.409], [0.357, 3.838, 23.884], [5.64, 9.14, 19.738], [8.321, 4.187, 14.058], [5.654, 5.59, 21.926], [3.125, 5.585, 22.121], [2.799, 0.334, 23.932], [1.369, 7.792, 18.865], [6.903, 2.084, 23.51], [0.317, 5.563, 19.662], [8.376, 5.585, 22.122], [6.904, 9.084, 23.51], [4.678, 3.924, 20.304], [7.427, 0.319, 15.642], [0.374, 6.724, 14.981], [8.048, 7.334, 23.933], [5.608, 3.838, 23.882], [5.652, 2.088, 21.924], [2.311, 3.999, 17.477], [1.654, 9.083, 23.511], [0.292, 4.113, 18.014], [8.939, 5.584, 18.649], [1.653, 5.584, 23.512], [4.24, 7.335, 22.411], [9.722, 7.339, 20.258], [5.105, 2.21, 15.53], [1.653, 2.084, 23.51], [0.358, 0.338, 23.883], [6.322, 6.214, 17.791], [9.491, 3.835, 22.41], [9.49, 7.337, 22.41], [0.357, 7.34, 23.886], [0.403, 2.089, 21.926], [9.329, 2.034, 18.294], [6.736, 8.924, 18.078], [8.187, 7.532, 18.543], [3.108, 7.134, 18.323], [3.126, 9.084, 22.122], [2.275, 5.347, 19.188], [5.919, 5.548, 19.812], [8.049, 0.334, 23.932], [10.025, 3.807, 20.364], [0.229, 9.164, 19.811], [7.174, 3.883, 19.518], [2.798, 7.332, 23.934], [3.125, 2.087, 22.121], [4.731, 1.764, 18.302], [8.375, 9.086, 22.122], [1.562, 3.334, 13.704], [2.799, 3.834, 23.935], [2.164, 2.38, 18.829], [9.489, 0.336, 22.408], [4.376, 0.371, 20.357], [5.889, 2.275, 19.826], [3.892, 9.19, 18.573], [4.239, 0.336, 22.409], [5.607, 0.339, 23.882], [0.404, 5.59, 21.927], [8.376, 2.086, 22.12], [5.607, 7.338, 23.885], [2.431, 6.705, 14.875], [0.404, 9.088, 21.926], [9.346, 9.237, 18.394], [8.897, 7.3, 16.687], [6.904, 5.584, 23.511], [5.654, 9.088, 21.927], [4.382, 7.076, 19.983], [9.969, 9.19, 14.348], [8.049, 3.834, 23.934], [0.337, 2.011, 19.737], [8.897, 4.113, 16.029], [4.091, 7.408, 16.448], [8.722, 3.833, 17.852], [8.457, 6.15, 13.824], [10.006, 3.336, 13.387], [3.268, 0.596, 18.637], [2.22, 5.906, 16.736], [9.646, 2.802, 11.119], [1.299, 2.29, 11.721], [7.169, 2.56, 13.779], [6.82, 0.458, 19.674], [6.858, 7.713, 15.223], [4.412, 4.202, 17.175], [1.518, 0.516, 14.44], [4.543, 6.424, 14.124], [2.07, 2.966, 15.692], [9.232, 7.478, 14.913], [2.894, 0.517, 16.805], [6.352, 0.972, 14.36], [3.237, 1.208, 15.009], [7.919, 0.294, 17.788], [5.724, 6.551, 15.932], [6.667, 8.941, 10.537], [1.589, 0.149, 19.573], [6.945, 2.88, 17.27], [2.087, 5.155, 13.708]]}, "structure_after_r2SCAN": {"cell_angstrom": [10.5, 10.5, 29.0], "elements": "O Si Si O O Si Si O O Si O O Si O O O O O Si O O O O O O O O O Si O O Si O O O Si Si O O O Si O O O Si O O Si O O Si Si Si O Si O O O O Si O O Si Si Si O Si Si O O O O O O Hf O Hf Hf O O O O Hf Hf O Hf O O O O O O Hf Hf O O Hf Hf O O Hf O O Hf Hf O O O O Hf Hf O O Hf O O Hf O O O O O Hf O O Hf O Hf O Hf O O O O Hf O O O Hf O O O O Hf O O Ta O O Ta O Gd O O O O O O O O Ta O Ta Ta Gd Ta O O O O", "tags": "01110100000101101000111101010101000000001111011110100011100101011101100111221122212122111222121122112212222111121121112212121211122222121122112111111111111111111111111111", "positions_angstrom": [[0.079, 10.281, 7.417], [6.061, 3.65, 16.172], [7.319, 5.426, 10.739], [1.03, 3.382, 9.527], [1.404, 2.57, 7.213], [6.981, 3.07, 8.889], [5.028, 10.358, 6.781], [2.867, 2.865, 5.103], [10.083, 4.404, 7.437], [9.795, 4.608, 5.825], [2.537, 8.238, 8.185], [0.865, 10.16, 12.056], [1.362, 2.436, 5.592], [4.882, 0.294, 14.086], [4.804, 0.046, 10.933], [9.0, 10.304, 5.258], [8.104, 6.698, 10.053], [5.268, 10.115, 8.361], [1.043, 3.939, 8.013], [8.203, 4.44, 5.474], [8.658, 9.095, 8.812], [8.326, 4.508, 11.62], [7.444, 7.828, 19.811], [0.757, 8.77, 9.848], [4.459, 1.349, 6.478], [3.28, 1.704, 9.7], [0.972, 0.906, 5.201], [6.161, 5.994, 11.759], [0.024, 10.211, 5.78], [1.592, 6.373, 9.908], [4.045, 9.175, 6.248], [4.757, 0.843, 9.532], [6.815, 3.069, 7.257], [0.403, 8.743, 5.258], [2.076, 5.134, 7.618], [9.358, 0.05, 8.469], [3.682, 5.298, 7.84], [0.218, 3.483, 5.065], [10.279, 6.094, 5.376], [7.656, 1.917, 5.138], [5.008, 6.858, 12.493], [9.153, 8.805, 11.341], [6.964, 0.027, 12.48], [5.832, 2.021, 9.398], [0.621, 7.326, 5.999], [4.027, 5.538, 9.373], [6.733, 4.754, 15.077], [5.915, 9.609, 11.651], [5.284, 8.442, 12.545], [2.228, 7.192, 5.788], [10.452, 9.657, 10.876], [4.264, 2.882, 5.949], [7.805, 0.562, 6.003], [8.265, 0.832, 7.548], [1.189, 9.91, 13.645], [8.404, 2.633, 9.465], [6.671, 4.555, 9.522], [6.435, 10.212, 5.999], [4.238, 3.925, 7.207], [2.957, 5.722, 10.569], [4.31, 6.599, 7.087], [3.603, 6.693, 11.668], [3.308, 7.849, 6.797], [2.267, 2.741, 10.479], [1.222, 7.612, 8.869], [9.932, 0.491, 9.975], [7.058, 3.302, 5.686], [8.134, 8.304, 10.136], [2.837, 4.173, 11.073], [5.545, 3.432, 5.07], [0.199, 7.421, 7.583], [2.303, 8.776, 13.869], [10.242, 0.888, 20.013], [3.541, 2.58, 13.198], [4.826, 4.34, 22.058], [0.944, 4.342, 23.532], [6.171, 9.594, 19.394], [8.533, 4.457, 13.857], [6.242, 6.094, 21.575], [3.712, 6.089, 21.77], [3.386, 0.838, 23.58], [1.851, 8.171, 18.608], [7.49, 2.588, 23.158], [0.881, 6.083, 19.321], [8.963, 6.09, 21.77], [7.491, 9.588, 23.158], [5.265, 4.41, 19.942], [7.773, 0.482, 15.319], [0.521, 7.005, 14.731], [8.635, 7.838, 23.582], [6.195, 4.342, 23.53], [6.239, 2.592, 21.572], [2.759, 4.428, 17.125], [2.241, 9.587, 23.159], [0.799, 4.642, 17.67], [9.518, 6.11, 18.344], [2.24, 6.088, 23.16], [4.827, 7.84, 22.059], [10.245, 7.852, 19.95], [5.514, 2.407, 15.23], [2.24, 2.589, 23.158], [0.945, 0.842, 23.531], [6.86, 6.459, 17.502], [10.078, 4.339, 22.058], [10.077, 7.841, 22.058], [0.944, 7.844, 23.534], [0.99, 2.593, 21.574], [9.892, 2.517, 17.971], [7.26, 9.366, 17.769], [8.736, 8.019, 18.249], [3.635, 7.571, 18.086], [3.713, 9.588, 21.77], [2.83, 5.771, 18.844], [6.509, 6.004, 19.511], [8.636, 0.838, 23.58], [10.564, 4.299, 20.002], [0.758, 9.636, 19.478], [7.765, 4.346, 19.23], [3.385, 7.836, 23.582], [3.712, 2.591, 21.769], [5.134, 2.327, 17.909], [8.962, 9.59, 21.77], [1.752, 3.498, 13.476], [3.386, 4.338, 23.583], [2.622, 2.837, 18.468], [10.076, 0.84, 22.057], [4.942, 0.924, 19.992], [6.402, 2.733, 19.408], [4.376, 9.647, 18.347], [4.826, 0.84, 22.057], [6.194, 0.844, 23.531], [0.992, 6.094, 21.575], [8.963, 2.59, 21.768], [6.194, 7.843, 23.533], [2.485, 6.896, 14.502], [0.991, 9.593, 21.574], [9.915, 9.677, 18.032], [9.146, 7.737, 16.358], [7.491, 6.088, 23.159], [6.241, 9.592, 21.575], [4.943, 7.557, 19.69], [10.203, 9.504, 14.192], [8.636, 4.338, 23.582], [0.852, 2.482, 19.429], [9.23, 4.521, 15.813], [4.717, 7.788, 16.398], [9.225, 4.311, 17.636], [8.81, 6.343, 13.438], [10.223, 3.5, 13.363], [3.753, 1.06, 18.339], [2.687, 6.334, 16.386], [9.541, 2.624, 11.278], [1.322, 2.277, 11.694], [7.647, 2.599, 13.331], [7.332, 0.938, 19.29], [7.164, 7.729, 14.818], [4.874, 4.65, 16.705], [1.787, 0.809, 14.226], [4.668, 6.451, 14.044], [2.456, 3.273, 15.432], [9.369, 7.784, 14.564], [3.312, 0.822, 16.536], [6.697, 1.142, 14.045], [3.574, 1.466, 14.704], [8.474, 0.752, 17.418], [6.034, 6.653, 15.721], [6.672, 8.848, 10.452], [2.105, 0.62, 19.288], [7.346, 3.146, 17.108], [2.081, 5.36, 13.391]]}, "run_times": ["melt and quench of 2 cells with the learned potential PET-MAD, 64 runs (170 atoms): 2,797 to 6,468 s each on 4 vCPUs (AMD EPYC, Intel Xeon).", "r²SCAN relaxation in VASP, 127 runs (170 atoms): 1,144 to 11,300 s each on 16 vCPUs (AMD EPYC, Intel Xeon).", "HSE06 single point in VASP, 4 runs (170 atoms): 1,618 to 2,633 s each on 16 vCPUs (AMD EPYC)."]}